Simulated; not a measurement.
{"formula": "Nb2PtS6", "space_group": "C2/m", "property": "one free layer's structure and bands, and the energy to peel it off the crystal", "method": {"name": "r²SCAN+rVV10", "program": "dft", "known_error": "In our tests its exfoliation energies lay within the wide scatter of measurements for three crystals and 35% under the one measurement for a fourth, and of gapless layers only graphene has been compared, whose work function it put 0.3 eV too low."}, "notes": ["The layer's values leave out spin–orbit coupling.", "The shortest contact between the crystal's layers is S–S.", "The layer was relaxed with about 14 Å of vacuum between its images, keeping its symmetry, and wasn't tested for distortions or unstable vibrations. Its cell is converged to about 0.3% by its stress, with any steps made between relaxations in fixed cells.", "The space group and the ground state are the bulk crystal's, as are the sizes of the errors in the later notes, though their warnings about the method hold for the layer too."], "caution": "Some of these results are doubtful; see the notes after them.", "values": {"exfoliation_energy_meV_per_Å2": 23.1, "exfoliation_energy_meV_per_atom": 77, "layer_band_gap_eV": 0.0, "layer_states_at_fermi_level_per_eV_per_atom": 0.13, "layer_band_overlap_eV": 0.51, "layer_work_function_eV": 5.74, "layer_magnetic_order": "none", "layer_thickness_between_outermost_nuclei_Å": 3.65, "layer_strain_when_freed_percent": {"least": -0.3, "greatest": 0.0}, "layer_spacing_in_the_crystal_Å": 5.87, "shortest_contact_between_layers_Å": 3.37}, "structure": {"free_layer": {"layer_group_in_its_standard_setting": "c2/m11", "cell": {"a": 3.279, "b": 9.21, "gamma": 100.25}, "columns": ["element", "x", "y", "height_Å"], "atoms": [["Pt", 0.0, 0.0, 0.0], ["Nb", 0.3504, 0.7007, -0.442], ["Nb", 0.6496, 0.2993, 0.442], ["S", 0.9199, 0.8398, -1.823], ["S", 0.1074, 0.2148, -1.284], ["S", 0.7581, 0.5161, -1.284], ["S", 0.2419, 0.4839, 1.284], ["S", 0.8926, 0.7852, 1.284], ["S", 0.0801, 0.1602, 1.823]], "relaxed_in": "r²SCAN+rVV10"}, "bulk_crystal": {"cell": {"a": 11.921, "b": 3.279, "c": 9.964, "beta": 116.04}, "sites": [["Pt", "2a", 0, 0, 0], ["Nb", "4i", 0.317, 0, 0.7083], ["S", "4i", 0.0103, 0, 0.2397], ["S", "4i", 0.2171, 0, 0.1261], ["S", "4i", 0.3392, 0, 0.4587]], "relaxed_in": "r²SCAN+rVV10", "starting_structure": "a calculated one from the Open Quantum Materials Database"}}, "ground_state": {"method": "r²SCAN+rVV10", "program": "dft", "energy_above_hull_meV_per_atom": 1, "magnetic_order": "none"}, "notes_on_the_results": {"notes": ["The layer's bands overlap only slightly, and the method makes gaps too narrow, so the real layer may have one."]}, "run_times": {"this_property": ["r²SCAN+rVV10 single point, 15 runs (9 atoms): from 10 s (102 k-points, cell with vacuum) to 28 s (1,224 k-points) on 16 vCPUs (AMD EPYC), summing to 5.7 min.", "r²SCAN+rVV10 relaxation in a fixed cell, 4 runs (9 atoms, 102 k-points, cell with vacuum): from 12 s to 18 s (both of those: 5 steps) on 16 vCPUs (AMD EPYC), summing to 64 s.", "r²SCAN+rVV10 single point with band energies, 3 runs (9 atoms, 102 k-points, cell with vacuum): from 14 s (bands at 24 k-points) to 16 s (bands at 30 k-points) on 16 vCPUs (AMD EPYC), summing to 45 s.", "Together these used 2.0 vCPU-hours."]}}